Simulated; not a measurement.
{"formula": "As10Te3", "space_group": "R-3m", "property": "optical response and colour of a metal", "method": {"name": "r²SCAN+rVV10", "program": "dft", "known_error": "In our tests on 21 metals, its reflectance near 633 nm missed the measured one by 4 percentage points in the median, but by 19 to 28 in copper, TiN and AuAl₂, and in an earlier test by 38 in VN."}, "notes": ["The spectrum is that of independent particles, without local fields or spin–orbit coupling. The free electrons' damping isn't calculated, but taken as 0.1 eV. The transitions between bands are smeared by 0.1 eV, and their lifetimes, which would smooth peaks and dips, are left out.", "A reflectance is a flat surface's at normal incidence, and the colour is that of its mirror reflection in daylight. They and ε are means over polarisations. The film is free-standing and has that mean ε, and the sunlight is AM1.5G. The sphere is far smaller than the wavelength, and a value for a range is a mean over photon energy.", "Local fields would change ε most for light polarised perpendicular to its layers.", "The lowest plasmon is taken as the first energy at which ε₁ rises through zero with an ε₂ under 2, or under 5 if that zero is sharp. The strongest peak of energy loss can lie far higher. Over 8 eV ε₁ often grazes zero, so the plasmon can be many eV wide, and another zero could have counted. Its energy hasn't been tested against measurement."], "structure": {"cell": {"a": 3.863, "c": 72.731}, "sites": [["As", "6c", 0, 0, 0.0876], ["As", "6c", 0, 0, 0.1517], ["As", "6c", 0, 0, 0.2285], ["As", "6c", 0, 0, 0.3069], ["As", "6c", 0, 0, 0.468], ["Te", "3a", 0, 0, 0], ["Te", "6c", 0, 0, 0.3825]], "relaxed_in": "r²SCAN+rVV10", "starting_structure": "a guess, made by putting other elements into another crystal's structure, and relaxing or resizing it with learned potentials"}, "values": {"unscreened_plasma_energy_of_free_electrons_eV": 1.6, "least_unscreened_plasma_energy_over_polarisations_eV": 1.35, "polarisation_of_plasmon_and_onset": "across c", "lowest_plasmon_eV": 18.51, "interband_onset_eV": null, "reflectance_percent": {"450 nm": 71, "550 nm": 63, "633 nm": 64, "650 nm": 64}, "permittivity_at_633_nm": {"ε1": 4.5, "ε2": 42}, "interband_ε2": {"0.5 eV": 39, "0.75 eV": 41, "1 eV": 43, "1.25 eV": 48, "1.5 eV": 39, "2 eV": 41, "3 eV": 23, "5 eV": 6.1}, "colour_CIELAB": {"L*": 84, "a*": 2, "b*": -5, "C*": 6}, "sunlight_absorbed_by_an_opaque_piece_percent": 36, "daylight_through_a_10_nm_film_percent": 10, "width_of_hyperbolic_range_eV": 0.0, "absorption_of_a_small_sphere_in_water_um2_per_um3": {"400 to 700 nm": 7.0, "700 to 1350 nm": 2.3}, "mean_interband_ε2_from_800_to_2500_nm": 43}, "ground_state": {"method": "r²SCAN+rVV10", "program": "dft", "energy_above_hull_meV_per_atom": 42, "magnetic_order": "none"}, "notes_on_the_results": {"notes": ["The DFT code chose how many empty bands to sum for the spectrum, and its ε₁ includes the higher ones' part at each photon energy.", "The free electrons' plasma energy is 1.60 eV (1.7 across c and 1.3 along c). The plasmon is given for light polarised across c, where the crystal conducts best. That polarisation's ε₁ first rises through zero at 0.13 eV, but with an ε₂ of 137 that is too damped to count as a plasmon. The lowest zero that is sharp, or has little loss, is the plasmon at 18.51 eV.", "Up to 8 eV, the mean ε₂ of the transitions between bands has local peaks of 48 at 1.2 eV and 48 at 1.7 eV. For light polarised across c, the ε₂ of the transitions between bands is already over 1 at 0.3 eV, the lowest energy that is looked at, so no onset is given. A clear window, in which it stays under 1 just above the plasmon, is looked for only where the plasmon lies under 5 eV.", "At 633 nm, by axis, ε is −3.7 + 42i across c and 21 + 40i along c. Depending on the polarisation, it reflects 66% across c and 60% along c, a contrast of 6 points.", "The absorption of a small sphere of it in water has no strong, clear peak between 0.5 and 5 eV, but rises to 79 μm² per μm³ by 5 eV. The sphere's plasmon needs ε₁ near −3.5 and a small ε₂.", "From 1.77 eV to 2.59 eV, ε₁ is negative for one polarisation and positive for another. But to count as hyperbolic it has to be larger in size than ε₂ in both, and no such range is 0.05 eV wide. Within that stretch it comes nearest at 2.45 eV, where ε is −8.6 + 34i across c and 13 + 51i along c."]}, "run_times": {"this_property": ["r²SCAN+rVV10 single point with independent-particle optics (13 atoms, 256 k-points, k·p interpolation between the k-points): 2.4 h on 16 vCPUs (Intel Xeon)."]}}